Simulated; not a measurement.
{"formula": "Co2ScSnO6", "space_group": "R3", "property": "surface energy and band edges", "of": {"face": "(1 0 -1 4)", "terminations": ["O, with 2 O at 0.81 Å beneath it as cut", "O, with O at 0.65 Å and O at 0.75 Å beneath it as cut"]}, "method": {"name": "r²SCAN+U (U = 2.3 eV on Co) on a slab", "program": "dft"}, "notes": ["The cut parts a slightly buckled plane of atoms, and a face that ends in the whole plane can have very different values.", "The cut breaks 10.3 Co–O (1.95 to 2.26 Å), 7.7 Sc–O (2.05 to 2.19 Å) and 2.6 Sn–O (2.10 Å) bonds per nm², for the two new faces together.", "The slab's two sides differ, so its energy and stress are their means, and any pair of numbers is in the order of the terminations.", "With a U, the d or f electrons at a face may have several states, and no other was sought.", "The slab is bare and stoichiometric. A learned potential (PET-OMat) chose its cut.", "The values leave out spin–orbit coupling.", "The remaining notes are on the crystal's structure and ground state.", "In our tests on oxides, the gap in r²SCAN with a U missed measured ones by 0.5 eV on average, and was about as often too wide as too narrow.", "r²SCAN+U can choose the wrong magnetic order, or give one to a crystal that really has none."], "caution": "Some of these results are doubtful; see the notes after them.", "structure": {"cell": {"a": 5.152, "c": 13.982}, "sites": [["Co", "3a", 0, 0, 0], ["Co", "3a", 0, 0, 0.4823], ["Sc", "3a", 0, 0, 0.2022], ["Sn", "3a", 0, 0, 0.691], ["O", "9b", -0.0005, 0.2922, 0.0882], ["O", "9b", 0.0069, 0.6392, 0.262]], "relaxed_in": "r²SCAN+U (U = 2.3 eV on Co)", "starting_structure": "a calculated one from the Alexandria database", "slab": {"atoms": 60, "thickness_A": 16.5, "surface_cell": {"a": 5.15, "b": 7.56, "gamma": 90.0}}}, "values": {"mean_surface_energy_J_per_m2": null, "ionisation_energy_eV": null, "electron_affinity_eV": null}, "ground_state": {"method": "r²SCAN+U", "program": "dft", "energy_above_hull_meV_per_atom": 65, "magnetic_order": "ferromagnetic"}, "notes_on_the_results": {"notes": ["Those differ slightly, which adds to the error of any difference between the runs, and can by itself fail a check.", "As cut, the slab has an electric field inside, from a polar cut or from charge that passes between its sides, and it wasn't relaxed. Another termination of this face needn't have one. Such a field tilts a slab's levels, and makes its energy depend on its thickness. So its figures are unreliable, and none is given as a value."], "on_the_method": {"known_error": "None applies, since it gives no value."}}, "run_times": {"this_property": ["The learned potential PET-OMat, first guess at the structure, which DFT may not use (10 atoms): 6 s on 4 vCPUs (Intel Xeon).", "The learned potential PET-OMat, screening and relaxations of candidate slabs, 5 runs (at most 96 atoms): from 94 s (1 face) to 6.3 min (14 faces) on 16 vCPUs, summing to 14 min.", "r²SCAN+U single point, 14 runs (spin-polarised): from 11 s (20 atoms, 54 k-points) to 33 min (50 atoms, 110 k-points, cell with vacuum) on 16 vCPUs, summing to 87 min.", "r²SCAN+U single point, 5 runs (10 atoms, spin-polarised): from 23 s (96 k-points) to 53 s (112 k-points) on 4 vCPUs (Intel Xeon), summing to 3.0 min.", "r²SCAN+U single point, 2 runs (spin-polarised, cell with vacuum): 7.4 min (60 atoms, 12 k-points) and 34 min (50 atoms, 16 k-points) on 16 vCPUs.", "r²SCAN+U single point (120 atoms, 6 k-points, spin-polarised, cell with vacuum): 6.1 h on 32 vCPUs (Intel Xeon).", "r²SCAN+U single point, with its SCF unconverged, 2 runs (50 atoms, 110 k-points, spin-polarised, cell with vacuum): 87 min to 2.9 h each on 32 vCPUs (Intel Xeon).", "r²SCAN+U single point, with its SCF unconverged (120 atoms, 6 k-points, spin-polarised, cell with vacuum): 45 min on 16 vCPUs (AMD EPYC).", "r²SCAN+U single point, out of memory (50 atoms, 110 k-points, spin-polarised, cell with vacuum): 10 s on 32 vCPUs (Intel Xeon).", "r²SCAN+U single point, unfinished (120 atoms, 48 k-points, spin-polarised, cell with vacuum): 54 min on 32 vCPUs (Intel Xeon).", "r²SCAN+U relaxation in a fixed cell, 3 runs (spin-polarised): from 10 s (10 atoms, 120 k-points, 5 steps) to 3.5 min (40 atoms, 9 k-points, cell with vacuum, 12 steps) on 16 vCPUs (AMD EPYC), summing to 5.5 min.", "r²SCAN+U single point with band energies (60 atoms, 12 k-points, bands at 29 k-points, spin-polarised, cell with vacuum): 4.9 min on 16 vCPUs (Intel Xeon).", "r²SCAN+U single point with band energies (10 atoms, 4×4×4 k-mesh, bands at 1 k-point, spin-polarised): 16 s on 4 vCPUs (Intel Xeon).", "HSE06 single point with band energies (10 atoms, 4×4×4 k-mesh, bands at 1 k-point, spin-polarised): 31 s on 16 vCPUs (AMD EPYC).", "HSE06 single point, with its SCF unconverged, 2 runs (40 atoms, 6 k-points, spin-polarised, cell with vacuum): 2.5 to 7.4 min each on 16 vCPUs (AMD EPYC).", "Together these used 422 vCPU-hours.", "These runs were for 7 cuts of its faces together."]}}